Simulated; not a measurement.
{"formula": "CaAg2PdF6", "space_group": "C2/m", "property": "elastic stiffness", "method": {"name": "r²SCAN, from the stresses under small strains with the atoms relaxed, at 0 K", "program": "dft", "known_error": "In our tests of r²SCAN on semiconductors and insulators without moments, the bulk modulus was typically 6% from the measured one (167 crystals), and the shear modulus 4%, mostly too high (57)."}, "notes": ["The remaining notes are on the crystal's structure and ground state.", "r²SCAN puts Cu's and Ag's filled d levels too high, so such a compound's gap is typically 1 to 2 eV too narrow, and can close."], "caution": "Some of these results are doubtful; see the notes after them.", "structure": {"cell": {"a": 11.314, "b": 6.111, "c": 4.307, "beta": 101.25}, "sites": [["Ag", "4i", 0.2783, 0, 0.7938], ["Ca", "2a", 0, 0, 0], ["Pd", "2d", 0, 0.5, 0.5], ["F", "4i", 0.1857, 0, 0.2806], ["F", "8j", 0.088, 0.2749, 0.7771]], "relaxed_in": "r²SCAN", "starting_structure": "a calculated one from the Alexandria database"}, "values": {"bulk_modulus_GPa": null, "shear_modulus_GPa": null, "young_modulus_GPa": null, "poisson_ratio": null, "elastically_stable": null, "elastic_constants_GPa": null, "density_g_per_cm3": 5.42}, "ground_state": {"method": "r²SCAN", "program": "dft", "energy_above_hull_meV_per_atom": 72, "magnetic_order": "none"}, "notes_on_the_results": {"notes": ["A strain of about 1% moves atoms by up to 0.84 Å, and that cell ends about 12 meV per atom below the relaxed crystal. So the crystal is unstable, or only a small barrier keeps it from a lower structure, and there are no reliable elastic constants. Atoms of the site F2, counting that element's sites in the structure's order, move furthest, one of them roughly along [01−2], under the strain ε₂ = −1%, ε₄ = +1.5%, ε₆ = +0.1% (x along a and y in the plane of a and b).", "A linear fit to the stresses all the same gives, in GPa, C₁₁ = 75.4, C₁₂ = 34.1, C₁₃ = 49.9, C₂₂ = 61.4, C₂₃ = 41.5, C₃₃ = 106, C₄₄ = −108, C₅₅ = 22.8, C₆₆ = 3.3, C₁₅ = 0.9, C₂₅ = 7.6, C₃₅ = 20.7, C₄₆ = −70.5 (atoms relaxed under strains of about 1%, x along a and y in the plane of a and b). By those the crystal would be mechanically unstable, but such a fit can't show that it is. These numbers may be far off, and don't count as results.", "That fit includes the lower structure's stress, so its numbers aren't this crystal's."]}, "run_times": {"this_property": ["r²SCAN relaxation in a fixed cell for the elastic constants, 8 runs (10 atoms, 120 k-points): from 7 s (4 steps) to 33 s (12 steps) on 16 vCPUs, summing to 2.2 min."]}}